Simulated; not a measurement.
{"formula": "K2P2S6", "space_group": "Immm", "property": "Seebeck coefficient against doping and temperature", "of": {"carriers": "holes"}, "method": {"name": "Boltzmann equation at a constant relaxation time, on HSE06's bands with spin–orbit coupling, as our own script fitted them to its levels and r²SCAN's", "program": "The DFT code and BoltzTraP2 26.3.1", "known_error": "In our only tests with gaps over 1 eV in r²SCAN, on three oxides and TiCoSb, whose gaps reach 2.2 eV, it fell short of all 14 measured coefficients, typically by a third."}, "notes": ["BoltzTraP2 interpolated the bands from 184 k-points that symmetry leaves distinct, and misses further points near the edges by about 1 meV.", "Each mass is that of one parabolic band with as many holes and the same conductivity or Seebeck coefficient.", "While one sign of carrier conducts, the coefficient depends on how the relaxation time changes with energy, and not on its length. The second set of values has scattering in proportion to the density of states, which in doped crystals missed measurements by more, nearly always falling short, and sometimes had the wrong sign.", "The highest power factor is sought among the dopings of 10¹⁷ to 10²¹ per cm³ that give the coefficient the carriers' own sign, and leave the Fermi level within 0.5 eV of the gap.", "Doping only moves the Fermi level in the static crystal's bands, which is crude at 10²¹ per cm³. Phonon drag and polarons are left out, and whether the crystal can be so doped or so heated isn't calculated.", "The remaining notes are on the crystal's structure and ground state.", "The gap in r²SCAN+rVV10 is typically 20 to 30% too narrow, by our tests."], "caution": "Some of these results are doubtful; see the notes after them.", "structure": {"cell": {"a": 6.828, "b": 8.12, "c": 9.082}, "sites": [["K", "4g", 0, 0.2581, 0], ["P", "4i", 0, 0, 0.3383], ["S", "4h", 0, 0.1926, 0.5], ["S", "8m", 0.2478, 0, 0.2267]], "relaxed_in": "r²SCAN+rVV10", "starting_structure": "a calculated one from the Materials Project"}, "values": {"net_doping_per_cm3": [1e+18, 1e+19, 1e+20, 1e+21], "seebeck_coefficient_microvolt_per_K": {"300 K": [620, 422, 225, 51], "600 K": [683, 485, 287, 100], "900 K": [725, 527, 329, 141]}, "seebeck_coefficient_with_scattering_by_density_of_states_microvolt_per_K": {"300 K": [599, 402, 210, 38], "600 K": [661, 463, 265, 66], "900 K": [691, 493, 294, 93]}, "seebeck_coefficient_by_axis_microvolt_per_K": {"a": {"300 K": [620, 422, 226, 53], "600 K": [685, 487, 289, 104], "900 K": [728, 530, 333, 145]}, "b": {"300 K": [617, 419, 222, 53], "600 K": [691, 493, 296, 130], "900 K": [763, 565, 369, 199]}, "c": {"300 K": [619, 420, 224, 46], "600 K": [677, 479, 281, 88], "900 K": [713, 515, 317, 124]}}, "conductivity_over_relaxation_time_1e18_per_ohm_m_s": {"300 K": [0.028, 0.28, 2.8, 24], "600 K": [0.025, 0.25, 2.5, 22], "900 K": [0.022, 0.22, 2.2, 19]}, "conductivity_over_relaxation_time_by_axis_1e18_per_ohm_m_s": {"a": {"300 K": [0.056, 0.56, 5.5, 49], "600 K": [0.051, 0.51, 5.1, 45], "900 K": [0.045, 0.45, 4.5, 40]}, "b": {"300 K": [0.0025, 0.025, 0.25, 2.1], "600 K": [0.0023, 0.023, 0.23, 2.1], "900 K": [0.0022, 0.022, 0.22, 2.1]}, "c": {"300 K": [0.026, 0.26, 2.5, 22], "600 K": [0.023, 0.23, 2.2, 19], "900 K": [0.019, 0.19, 1.9, 15]}}, "fermi_level_below_the_valence_band_top_eV": {"300 K": [-0.13, -0.07, 0.0, 0.13], "600 K": [-0.3, -0.18, -0.06, 0.12], "900 K": [-0.5, -0.32, -0.13, 0.09]}, "conductivity_mass_in_electron_masses": {"300 K": [1.0, 1.0, 1.0, 1.2], "600 K": [1.1, 1.1, 1.1, 1.3], "900 K": [1.3, 1.3, 1.3, 1.5]}, "seebeck_mass_in_electron_masses": {"300 K": [2.7, 2.7, 2.6, 1.7], "600 K": [2.2, 2.2, 2.1, 1.8], "900 K": [2.0, 2.0, 2.0, 1.9]}, "highest_power_factor_over_relaxation_time_1e10_W_per_m_K2_s": {"300 K": 15, "600 K": 28, "900 K": 40}, "doping_at_that_power_factor_per_cm3": {"300 K": 2e+20, "600 K": 4e+20, "900 K": 7e+20}, "seebeck_coefficient_at_that_power_factor_microvolt_per_K": {"300 K": 167, "600 K": 174, "900 K": 173}, "gap_of_these_bands_eV": 2.63}, "ground_state": {"method": "r²SCAN+rVV10", "program": "dft", "energy_above_hull_meV_per_atom": 0, "magnetic_order": "none"}, "notes_on_the_results": {"notes": ["The bands are r²SCAN's, corrected by a fit to HSE06's own levels at 49 k-points. Near the edges the fit misses a point that is left out of it by about 2 meV, on average.", "The bands have a gap of 2.63 eV, against a gap of 1.92 eV in r²SCAN with spin–orbit coupling.", "Within 0.3 eV of their top, the valence bands have maxima at a point near k = (0, 0, 0.33) (2 valleys), at Γ (one valley, 0.21 eV lower) and at Γ (one valley, 0.26 eV lower). Here k is in the reciprocal axes of the conventional cell. Valleys with a barrier of under 15 meV between them count as one.", "The values without an axis are for grains of all orientations side by side. It can conduct under 5% as well along b as it does at best, so the coefficient there is of little use."]}, "run_times": {"this_property": ["r²SCAN single point, 2 runs (10 atoms): 6 s (45 k-points) and 10 s (144 k-points) on 4 vCPUs (AMD EPYC).", "r²SCAN single point with band energies, 2 runs (10 atoms, 45 k-points): 7 s (bands at 16 k-points) and 10 s (bands at 52 k-points) on 4 vCPUs (AMD EPYC).", "r²SCAN+SOC single point with band energies, 4 runs (10 atoms, 45 k-points): from 7 s (bands at 8 k-points) to 30 s (bands at 94 k-points) on 16 vCPUs (AMD EPYC), summing to 69 s.", "Gaussian-process model of a hybrid's correction to the bands, 3 runs: 1 to 2 s each on 4 vCPUs, summing to 4 s.", "HSE06+SOC single point with band energies, 2 runs (10 atoms, 3×3×3 k-mesh, light settings): 42 s (bands at 18 k-points) and 83 s (bands at 23 k-points) on 16 vCPUs (AMD EPYC).", "BoltzTraP2, band interpolation and Boltzmann transport (10 atoms, 10 bands, 184 irreducible k-points): 4 s on 4 vCPUs (AMD EPYC).", "BoltzTraP2, band interpolation and search for valleys (10 atoms, 10 bands, 184 irreducible k-points): 2 s on 4 vCPUs (AMD EPYC).", "Together these used 55 vCPU-minutes."]}}